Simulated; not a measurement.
{"formula": "Y2ScZrAs4", "space_group": "P2/m", "property": "orbital make-up of the electronic states", "method": {"name": "r²SCAN, with Löwdin's projections of the states", "program": "our DFT code", "known_error": "In our tests on 61 crystals, our DFT code and VASP agreed within 0.05 eV on a centre and 1 point on a share nine times in ten, but another choice of orbitals often changes a share by 10 to 60% of itself, and typically moves a centre by 0.1 eV, or by 0.3 for an early metal's d and 0.7 for a metal's p."}, "notes": ["Our DFT code projects the states on free atoms' orbitals, made orthogonal by Löwdin's method, and our own script averages over energy, so counts and shares are approximate.", "A shell's centre is the mean energy of the middle 80% of its filled states, over all its element's atoms, and its marks are the means around their 10% and 90% points. Its count includes its share of the bonds, so a formally empty shell has one too.", "Energies are from the Fermi level, and states are counted down to −17 eV. A shell may have gaps between its marks, so its centre is a mean and needn't be a level. Weight in a distant band can pull a mark far out, and the centre too.", "Densities of states are of both spins, and are converged to about 5%, except beside narrow peaks and in dips. Those at the Fermi level are averaged over about 0.1 eV, so beside a steep edge they take in its tail.", "The rest of the states lies in shells that aren't named, such as most elements' outer s, or in no orbital, as between the atoms. Most metals' empty p shells aren't projected on, so their neighbours' counts and shares take in part of that weight.", "The d shells of Y and Sc are wide enough to take in part of the neighbours' states, so their weight in the filled states and at the Fermi level can be too high."], "structure": {"cell": {"a": 6.895, "b": 3.979, "c": 6.907, "beta": 109.34}, "sites": [["Y", "1a", 0, 0, 0], ["Y", "1e", 0.5, 0.5, 0], ["Sc", "1f", 0, 0.5, 0.5], ["Zr", "1g", 0.5, 0, 0.5], ["As", "2m", 0.2451, 0, 0.7346], ["As", "2n", 0.2548, 0.5, 0.2648]], "relaxed_in": "r²SCAN", "starting_structure": "a calculated one from the Alexandria database"}, "values": {"filled_shells": {"Y 4d": {"electrons_per_atom": 2.0, "centre_eV": null, "lower_mark_eV": null, "upper_mark_eV": -1.3}, "Sc 3d": {"electrons_per_atom": 1.8, "centre_eV": -2.88, "lower_mark_eV": null, "upper_mark_eV": -1.2}, "Zr 4d": {"electrons_per_atom": 2.9, "centre_eV": null, "lower_mark_eV": null, "upper_mark_eV": -1.0}, "As 4s": {"electrons_per_atom": 1.5, "centre_eV": -11.23, "lower_mark_eV": -11.8, "upper_mark_eV": -10.4}, "As 4p": {"electrons_per_atom": 4.0, "centre_eV": -3.19, "lower_mark_eV": -4.6, "upper_mark_eV": -1.9}}, "states_at_the_fermi_level_per_eV_per_atom": 0.23, "mean_states_per_eV_per_atom_in_ranges_from_the_fermi_level": {"−1.5 to 0 eV": 0.14, "−0.3 to 0 eV": 0.19, "0 to 0.3 eV": 0.32, "0 to 1.5 eV": 0.47}, "shares_at_the_fermi_level_percent": {"Zr 4d": 34, "Y 4d": 28, "As 4p": 17, "Sc 3d": 16, "As 4s": 1, "the rest": 4}, "states_at_the_fermi_level_per_eV_per_atom_of_its_element": {"Y 4d": 0.25, "Sc 3d": 0.29, "Zr 4d": 0.62, "As 4s": 0.003, "As 4p": 0.08}}, "ground_state": {"method": "r²SCAN", "program": "our DFT code", "energy_above_hull_meV_per_atom": 11, "magnetic_order": "none"}, "notes_on_the_results": {"notes": ["Part of Y 4d lies far down, among the s bands, which pull its lower mark down to −9.8 eV, and can pull its centre too, which comes out at −3.51 eV, so neither is given as a value.", "Part of Zr 4d lies far down, among the s bands, which pull its lower mark down to −7.8 eV, and can pull its centre too, which comes out at −3.23 eV, so neither is given as a value.", "Part of Sc 3d lies far down, among the s bands, which pull its lower mark down to −7.5 eV, so that isn't given as a value.", "Within 1.5 eV of the Fermi level the density of states, per eV and atom and averaged over about 0.1 eV, is highest (0.78) at the upper end of that range. Within 1.5 eV of the Fermi level it is lowest (0.095) at −0.90 eV."]}, "run_times": {"this_property": ["Our DFT code, r²SCAN single point with density of states (8 atoms, 324 k-points, 1,700-point k-mesh for the density of states): 36 s on 16 vCPUs (AMD EPYC)."]}}